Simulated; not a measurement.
{"formula": "PtAg", "space_group": "R-3m", "property": "relaxed structure and formation energy", "method": {"name": "r²SCAN", "program": "our DFT code", "known_error": "On alloys and other crystals with few anions or none in our tests, it missed measured formation enthalpies by 0.05 eV per atom and volumes by 1.5% on average. Its competing phases and elements may have used one too. Put on one zero, their energies agreed within 0.13 meV per atom in nine of ten, but about one magnetic run in fifty ended in another state."}, "notes": ["A learned potential took the relaxation's first steps, and DFT finished it. No distortion of lower symmetry was looked for, except any that an order of spins or orbitals brings, so the crystal may be unstable against one.", "The values with spin–orbit coupling rest on a further run, with no atom moved. All the others leave it out. In our tests on six compounds, our DFT code and VASP differed by 0.01 eV per atom on average in the coupling's effect on the formation energy.", "The hull is built from a list of measured and predicted phases of these elements, in the same method. Most of those were relaxed by a learned potential and then loosely by DFT, which in a few left the potential's cell as it was.", "In our tests the cohesive energies of 22 transition metals missed by 0.4 eV per atom on average, and a compound carries its elements' errors in proportion.", "The states at the Fermi level are averaged over about 0.1 eV.", "The formation energy is relative to fcc Pt and fcc Ag.", "The relaxed crystal is itself among the listed phases, one from the Materials Project."], "values": {"formation_energy_eV_per_atom": -0.082, "energy_above_hull_meV_per_atom": 0, "cohesive_energy_eV_per_atom": 4.36, "band_gap_eV": 0.0, "states_at_fermi_level_per_eV_per_atom": 0.39, "unenhanced_sommerfeld_coefficient_mJ_per_K2_per_mol_of_atoms": 0.91, "density_g_per_cm3": 15.7, "volume_Å3_per_atom": 16.02, "magnetic_order": "none", "formation_energy_with_spin_orbit_eV_per_atom": -0.068, "band_gap_with_spin_orbit_eV": 0.0, "states_at_fermi_level_with_spin_orbit_per_eV_per_atom": 0.39, "dimensions_of_bonding": 3, "is_polar": false, "nearest_neighbours_Å": {"Ag–Ag": 2.79, "Pt–Pt": 2.79}, "neighbours": {"Pt": "6 Pt at 2.79 Å and 6 Ag at 2.87 Å [cuboctahedron]", "Ag": "6 Ag at 2.79 Å and 6 Pt at 2.87 Å [cuboctahedron]"}, "lowest_mixture_of_other_formulas": [{"formula": "Pt2Ag3", "space_group": "R-3m", "share_of_atoms": 0.789, "formation_energy_eV_per_atom": -0.066, "structure_is_from": "Alexandria"}, {"formula": "Pt7Ag", "space_group": "Fm-3m", "share_of_atoms": 0.21, "formation_energy_eV_per_atom": -0.015, "structure_is_by_analogy": true}], "energy_above_that_mixture_meV_per_atom": -26}, "structure": {"cell": {"a": 2.791, "c": 14.241}, "sites": [["Pt", "3a", 0, 0, 0], ["Ag", "3b", 0, 0, 0.5]], "relaxed_in": "r²SCAN", "before_relaxation": {"source": "a calculated one from the Materials Project", "space_group": "R-3m", "cell": {"a": 2.795, "c": 14.239}, "sites": [["Pt", "3a", 0, 0, 0], ["Ag", "3b", 0, 0, 0.5]]}}, "notes_on_the_results": {"notes": ["Another structure of this formula, one from the Materials Project in space group P-6m2, lies 11 meV per atom above the crystal.", "No lower state came from starting with parallel spins. The first, coarse run had moments, which died in the relaxation."]}, "run_times": {"relaxation_and_ground_state": ["The learned potential PET-MAD, first guess at the structure, which DFT may not use (2 atoms): 19 s on 4 vCPUs (AMD EPYC).", "Our DFT code, r²SCAN single point, 4 runs (2 atoms): from 5 s (256 k-points, spin-polarised) to 9 s (1,728 k-points, spin-polarised, light settings) on 4 vCPUs (AMD EPYC), summing to 28 s.", "Our DFT code, r²SCAN relaxation, 3 runs (2 atoms): from 18 s to 24 s (both of those: 2,916 k-points, spin-polarised, 6 steps) on 4 vCPUs (AMD EPYC), summing to 60 s.", "Our DFT code, r²SCAN single point with band energies (2 atoms, 1,372 k-points, bands at 663 k-points): 11 s on 4 vCPUs (AMD EPYC).", "Our DFT code, r²SCAN single point with density of states (2 atoms, 5,324 k-points): 14 s on 4 vCPUs (AMD EPYC).", "Our DFT code, r²SCAN+SOC single point with density of states (2 atoms, 5,324 k-points): 12 s on 16 vCPUs (AMD EPYC).", "Together these used 12 vCPU-minutes."]}}